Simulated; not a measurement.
{"formula": "C14H24Cl12MnN8Nb6", "space_group": "Fm-3m", "property": "effective masses", "method": {"name": "r²SCAN+rVV10 without spin–orbit coupling or phonons, as the bare bands' conductivity masses, averaged over each edge's carriers at 300 K", "program": "The DFT code and BoltzTraP2 26.3.1"}, "notes": ["The distance to the next band is the least at one k-point, among the states within 0.1 eV of the edge.", "A density-of-states mass is that of one band with both spins which would hold as many carriers.", "The moments are held in their order, which a real crystal may have lost at 300 K. Another order, even of nearly the same energy, can halve or double a heavy mass.", "The remaining notes are on the crystal's structure and ground state.", "Without a U, the gap in r²SCAN+rVV10 of a compound with moments on an open d shell can be several times too narrow.", "r²SCAN+rVV10 can choose the wrong magnetic order, or give one to a crystal that really has none."], "caution": "Some of these results are doubtful; see the notes after them.", "values": {"electron_mass_mₑ": 23, "electron_density_of_states_mass_mₑ": 16, "effective_density_of_conduction_states_at_300_K_per_cm3": 1.6e+21, "conduction_bottom_at": "X", "distance_to_the_next_conduction_band_of_its_spin_eV": 0.0, "distance_to_the_conduction_bottom_of_the_other_spin_eV": 0.01, "hole_mass_mₑ": 10, "hole_density_of_states_mass_mₑ": 5.1, "effective_density_of_valence_states_at_300_K_per_cm3": 2.9e+20, "valence_top_at": "X", "distance_to_the_next_valence_band_of_its_spin_eV": 0.0, "distance_to_the_valence_top_of_the_other_spin_eV": 0.34}, "structure": {"cell": {"a": 15.365}, "sites": [["Mn", "4a", 0, 0, 0], ["Nb", "24e", 0.3654, 0, 0], ["C", "24e", 0.219, 0, 0], ["C", "32f", 0.1938, 0.1938, 0.1938], ["N", "8c", 0.25, 0.25, 0.25], ["N", "24e", 0.1435, 0, 0], ["H", "96k", 0.1533, 0.1533, 0.2355], ["Cl", "48i", 0.5, 0.1593, 0.1593]], "relaxed_in": "r²SCAN+rVV10", "starting_structure": "a measured one from the Crystallography Open Database"}, "ground_state": {"method": "r²SCAN+rVV10", "program": "dft", "energy_above_hull_meV_per_atom": 258, "magnetic_order": "ferromagnetic", "kind_of_order_is_decided_in_this_method": false}, "notes_on_the_results": {"notes": ["HSE06 puts the conduction bottom at L, so the electrons' masses may differ from these.", "HSE06 puts the valence top at W, so the holes' masses may differ from these.", "The gap of these bands, 0.92 eV, is well under HSE06's, 1.61, but HSE06 can overstate the gaps of such compounds, so either may be the nearer.", "The interpolation failed our checks on a uniform k-mesh of 64 points, so these masses are from one of 216, with any finer points near the band edges.", "The remaining notes are on the crystal's structure and ground state.", "The magnetic order is undecided, since the lowest states are too close to rank with confidence. The spins lie 10.9 Å or more apart and hardly couple, so they would be paramagnetic at all but the lowest temperatures."], "on_the_method": {"known_error": "We have no test on magnets or on bands as narrow as its electrons' and holes', whose masses depend strongly on the functional, and whose real carriers often hop as small polarons."}}, "run_times": {"this_property": ["r²SCAN+rVV10 single point with band energies, 10 runs (65 atoms, 4×4×4 k-mesh, spin-polarised): from 23 s (bands at 8 k-points) to 4.2 min (bands at 320 k-points) on 16 vCPUs (AMD EPYC), summing to 19 min.", "BoltzTraP2, band interpolation and Boltzmann transport, 2 runs (65 atoms, 20 bands): 6 s (31 irreducible k-points) and 8 s (82 irreducible k-points) on 4 vCPUs (AMD EPYC).", "Together these used 5.2 vCPU-hours."]}}